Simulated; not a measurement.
{"formula": "C12H8N6", "space_group": "P2_1/c", "property": "electric field gradients and quadrupole couplings", "method": {"name": "r²SCAN+rVV10", "program": "dft", "known_error": "In our tests on 74 crystals, 83 quadrupole couplings of various elements lay typically 10% from the measured ones, and within 25% four times in five, though small ones can be far off."}, "notes": ["The gradients are for atoms at rest. Vzz is the tensor's principal value of largest size. A coupling is the size of eQVzz/h, for the isotope's tabulated quadrupole moment Q (Stone, IAEA, INDC(NDS)-0833, 2021). A site's number counts its element's sites in the structure's order.", "Our tests had no ²H, and no ¹⁴N in a molecule. Where water or a CH₃, NH₃ or NH₄ group turns, a measured coupling is an average, and can be far smaller."], "caution": "The crystal's structure or ground state is in some doubt; see the notes after the results.", "structure": {"cell": {"a": 4.965, "b": 5.267, "c": 18.488, "beta": 92.1}, "sites": [["C", "4e", 0.046, 0.114, 0.3429], ["C", "4e", 0.0808, 0.2241, 0.1009], ["C", "4e", 0.0907, 0.5658, 0.8974], ["C", "4e", 0.1712, 0.5812, 0.2055], ["C", "4e", 0.2893, 0.2071, 0.1529], ["C", "4e", 0.3096, 0.5311, 0.9519], ["H", "4e", 0.055, 0.0776, 0.0602], ["H", "4e", 0.1776, 0.2762, 0.3386], ["H", "4e", 0.2176, 0.7227, 0.2469], ["H", "4e", 0.4243, 0.0447, 0.153], ["N", "4e", 0.3381, 0.1175, 0.704], ["N", "4e", 0.3428, 0.7095, 0.0036], ["N", "4e", 0.4631, 0.1785, 0.4477]], "relaxed_in": "r²SCAN+rVV10", "starting_structure": "a measured one from the Crystallography Open Database"}, "values": {"sites": {"C1": {"Vzz_1e21_V_per_m2": 3.33, "asymmetry": 0.15}, "C2": {"Vzz_1e21_V_per_m2": 3.17, "asymmetry": 0.16}, "C3": {"Vzz_1e21_V_per_m2": 2.77, "asymmetry": 0.66}, "C4": {"Vzz_1e21_V_per_m2": 3.32, "asymmetry": 0.59}, "C5": {"Vzz_1e21_V_per_m2": 3.16, "asymmetry": 0.54}, "C6": {"Vzz_1e21_V_per_m2": 2.83, "asymmetry": 0.61}, "H1": {"Vzz_1e21_V_per_m2": 2.83, "asymmetry": 0.04, "isotope": "2H", "quadrupole_coupling_size_MHz": 0.195, "highest_NQR_line_MHz": 0.149}, "H2": {"Vzz_1e21_V_per_m2": 2.9, "asymmetry": 0.05, "isotope": "2H", "quadrupole_coupling_size_MHz": 0.2, "highest_NQR_line_MHz": 0.153}, "H3": {"Vzz_1e21_V_per_m2": 2.73, "asymmetry": 0.07, "isotope": "2H", "quadrupole_coupling_size_MHz": 0.188, "highest_NQR_line_MHz": 0.145}, "H4": {"Vzz_1e21_V_per_m2": 2.76, "asymmetry": 0.06, "isotope": "2H", "quadrupole_coupling_size_MHz": 0.191, "highest_NQR_line_MHz": 0.146}, "N1": {"Vzz_1e21_V_per_m2": -10.3, "asymmetry": 0.4, "Vzz_axis": "at 58° to its shortest bond (to C)", "isotope": "14N", "quadrupole_coupling_size_MHz": 5.08, "highest_NQR_line_MHz": 4.32}, "N2": {"Vzz_1e21_V_per_m2": -11.7, "asymmetry": 0.22, "Vzz_axis": "at 68° to its shortest bond (to N)", "isotope": "14N", "quadrupole_coupling_size_MHz": 5.79, "highest_NQR_line_MHz": 4.66}, "N3": {"Vzz_1e21_V_per_m2": -11.7, "asymmetry": 0.22, "Vzz_axis": "at 68° to its shortest bond (to N)", "isotope": "14N", "quadrupole_coupling_size_MHz": 5.79, "highest_NQR_line_MHz": 4.66}}}, "ground_state": {"method": "r²SCAN+rVV10", "program": "dft", "energy_above_hull_meV_per_atom": 327, "magnetic_order": "none"}, "notes_on_the_results": {"notes": ["By Löwdin's projections, N1's p orbital along the axis of Vzz holds 1.62 electrons, and the two across it 1.13 each on average; N2's p orbital along the axis of Vzz holds 1.59 electrons, and the two across it 1.05 each on average; N3's p orbital along the axis of Vzz holds 1.59 electrons, and the two across it 1.05 each on average. These counts move charge from anions to cations, so they compare only between sites with like neighbours, and to about 0.03 electron. In our tests such counts followed large changes of a gradient, but not always those of about 10%.", "The remaining notes are on the crystal's structure and ground state.", "In our tests on crystals of molecules, so narrow a gap in r²SCAN+rVV10 was typically 25 to 40% narrower than HSE06's, which may itself be too narrow."]}, "run_times": {"this_property": ["r²SCAN+rVV10 single point with electric field gradients (52 atoms, 84 k-points): 14 s on 16 vCPUs (AMD EPYC).", "r²SCAN+rVV10 single point (52 atoms, 84 k-points): 21 s on 16 vCPUs (AMD EPYC).", "Together these used 9.3 vCPU-minutes."]}}